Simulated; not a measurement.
{"formula": "Zr2AsSe2", "space_group": "R-3m", "property": "relaxed structure and formation energy", "method": {"name": "r²SCAN+rVV10", "program": "dft", "known_error": "On layered crystals in our tests, it missed measured formation enthalpies by 0.08 eV per atom and volumes by 1.9% on average. Its competing phases and elements may have used one too. Put on one zero, their energies agreed within 0.13 meV per atom in nine of ten, but about one magnetic run in fifty ended in another state."}, "notes": ["A learned potential took the relaxation's first steps, and DFT finished it. No distortion of lower symmetry was looked for, except any that an order of spins or orbitals brings, so the crystal may be unstable against one.", "The hull is built from a list of measured and predicted phases of these elements, in the same method. Most of those were relaxed by a learned potential and then loosely by DFT, which in a few left the potential's cell as it was.", "In our tests the cohesive energies of 22 transition metals missed by 0.4 eV per atom on average, and a compound carries its elements' errors in proportion.", "The states at the Fermi level are averaged over about 0.1 eV.", "The formation energy is relative to ω-Zr (lower in r²SCAN+rVV10 than its usual form), grey As and trigonal Se.", "Our list of phases has no other structure of this formula, so none was compared."], "structure": {"cell": {"a": 3.794, "c": 28.034}, "sites": [["Zr", "6c", 0, 0, 0.3906], ["As", "3a", 0, 0, 0], ["Se", "6c", 0, 0, 0.2201]], "relaxed_in": "r²SCAN+rVV10", "before_relaxation": {"source": "a calculated one, made by putting other elements into a structure from the Materials Project or the Crystallography Open Database and relaxing it with the learned potential PET-OMat", "space_group": "R-3m", "cell": {"a": 3.802, "c": 29.196}, "sites": [["Zr", "6c", 0, 0, 0.3887], ["As", "3a", 0, 0, 0], ["Se", "6c", 0, 0, 0.2235]]}}, "values": {"formation_energy_eV_per_atom": -1.464, "energy_above_hull_meV_per_atom": 19, "cohesive_energy_eV_per_atom": 5.55, "band_gap_eV": 0.0, "states_at_fermi_level_per_eV_per_atom": 0.35, "unenhanced_sommerfeld_coefficient_mJ_per_K2_per_mol_of_atoms": 0.81, "density_g_per_cm3": 5.92, "volume_Å3_per_atom": 23.3, "magnetic_order": "none", "dimensions_of_bonding": 2, "is_polar": false, "nearest_neighbours_Å": {"Zr–Se": 2.69, "Zr–As": 2.72}, "neighbours": {"Zr": "3 Se at 2.69 Å and 3 As at 2.72 Å [ZrSe₃As₃ octahedron]", "As": "6 Zr at 2.72 Å", "Se": "3 Zr at 2.69 Å"}, "shortest_distances_of_other_pairs_Å": {"Zr–Zr": 3.79}, "lowest_mixture_of_other_formulas": [{"formula": "ZrSe2", "space_group": "P-3m1", "share_of_atoms": 0.6, "formation_energy_eV_per_atom": -1.57, "structure_is_from": "the Materials Project"}, {"formula": "ZrAs", "space_group": "P6_3/mmc", "share_of_atoms": 0.4, "formation_energy_eV_per_atom": -1.352, "structure_is_from": "the Materials Project"}], "energy_above_that_mixture_meV_per_atom": 19}, "notes_on_the_results": {"notes": ["Through its 3 As and 3 Se, Zr shares edges with 9 Zr, and corners with 3 Zr (Zr–As–Zr 180°).", "The strongest bonds, judged by their lengths, form layers, and the shortest contact between those is Se–Se at 3.71 Å.", "No lower state came from starting with parallel spins."]}, "run_times": {"relaxation_and_ground_state": ["r²SCAN+rVV10 single point, 4 runs (5 atoms): from 6 s (338 k-points, light settings) to 10 s (338 k-points, spin-polarised, light settings) on 4 vCPUs (AMD EPYC), summing to 32 s.", "r²SCAN+rVV10 relaxation, 2 runs (5 atoms): 11 s (432 k-points, 7 steps) and 14 s (784 k-points, 6 steps) on 16 vCPUs (AMD EPYC).", "r²SCAN+rVV10 single point with band energies (5 atoms, 432 k-points, bands at 208 k-points): 17 s on 4 vCPUs (AMD EPYC).", "Together these used 9.9 vCPU-minutes."]}}